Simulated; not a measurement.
{"material": "amorphous SiO₂/largely crystalline HfO₂ with an oxide layer of 75% Mg and 25% Ge", "family": "dipole layers between amorphous silica and largely crystalline hafnia", "design": {"dopant": "Ge", "codopant": "Mg", "share": 75}, "added_cations_1e14_per_cm2": {"Ge": 1.81, "Mg": 5.44}, "method": "Learned potentials made this structure. NEP89 quenched the two films, and PET-MAD relaxed them, and then, with every mass set to 25 u, melted the middle of the stack at 5000 K, held it at 3200 K for 4.5 ps, cooled it to 1400 K in 9 ps and then to 100 K, and relaxed it. r²SCAN at 500 eV (PAW, Γ point, dipole correction) then relaxed it for up to 12 steps, towards 0.12 eV/Å. Atoms tagged 0 stayed where the potentials put them, and those tagged 2 moved as one body. The undoped stacks' and crystalline oxides' values were calculated beforehand in the DFT code, with the same PAW files. A threshold shift is the vacuum step of a blank, which is the same stack with a layer of HfO₂, less this stack's.", "check_against_measurements": "This method missed its check: for six elements, differences between mean shifts were 0.32 V off, where 0.25 was allowed and predicting no change gives 0.44. That supports a large change's direction, and not its size. The other quantities are unchecked. No measured shift was compared for Ge.", "limits": "There is no silicon channel, gate metal or fixed charge, and the layer was put at the interface by hand. The potentials have no explicit long-range electrostatics. PET-MAD's energies favour large dipoles more than r²SCAN's do, so it probably exaggerates differences between layers. The slab's free faces can set its gap. The melt's height is fixed by an assumed volume for each oxide, which the added thickness mostly repeats.", "note": "This is one small glass. Its step scatters from glass to glass by 0.6 to 1.2 V, depending on the layer, so only the mean of many is a prediction. A state's shares are as the DFT code divides it among the atoms, and another division would give other shares.", "zero_of_the_shifts": "The blank only adds HfO₂ to HfO₂, which should shift nothing, yet its vacuum step lies 0.26 ± 0.05 V from that of the stack with no layer, for an unknown cause. So the zero of these shifts is unsure by about that much, and those from the blank were mostly more negative than the measured ones.", "threshold_shift_of_all_cells_V": {"mean": -0.305, "standard_error": 0.086, "cells": 127, "mean_from_the_stack_with_no_layer": -0.042}, "r2SCAN": {"vacuum_step_hafnia_less_silica_eV": -1.693, "slab_gap_eV": 3.815, "highest_filled_state_shares": {"O": 0.95, "Si": 0.04, "Hf": 0.0, "Mg": 0.01, "Ge": 0.0}, "lowest_empty_state_shares": {"O": 0.54, "Si": 0.05, "Hf": 0.19, "Mg": 0.19, "Ge": 0.03}, "threshold_shift_V": 0.003, "largest_force_left_eV_per_angstrom": 0.059, "dopants": {"Ge": {"effective_coordination_number": 4.32, "oxygen_bond_angstrom": 1.802, "share_of_its_oxygens_on_Si": 0.33, "share_of_its_oxygens_on_Hf": 0.56}, "Mg": {"effective_coordination_number": 3.84, "oxygen_bond_angstrom": 2.008, "share_of_its_oxygens_on_Si": 0.65, "share_of_its_oxygens_on_Hf": 0.35}}, "Si_O_Si_bridges": 42, "oxygens_on_one_Si": 12, "O_O_bonds": 0}, "structure_from_the_learned_potentials": {"cell_angstrom": [10.5, 10.5, 28.0], "elements": "O O O O O O O O O Si O O Si Si O Si Si Si O O O O O O O Si O O O O O Si O O O O O O O O O O Si Si Si O Si O O O Si O O O Si Si O O Si Si Si O Si O Si Si O O Si O Si Si O Hf O O O O O O O Hf Hf O O O Hf Hf O Hf O O O Hf Hf O Hf O O O Hf O O O O O O Hf O O O O Hf O O Hf O Hf Hf O O O O Hf O Hf O O O O O Hf O Hf Hf O Hf Hf O Hf O Hf O O O O O Mg O O Mg Ge O O O Ge Mg Mg O Mg O Mg", "tags": "100100010010101110101101110110001101111000110010000000101110111110110000222121121221112121122211111112121211212221111122122112111222221221222122111111111111111111", "positions_angstrom": [[2.283, 2.222, 10.22], [7.977, 2.748, 6.75], [0.426, 9.484, 7.332], [8.762, 1.65, 14.38], [2.584, 2.646, 5.623], [4.185, 0.449, 6.084], [9.515, 9.741, 5.146], [1.573, 5.666, 9.734], [2.039, 4.202, 7.649], [7.746, 1.691, 7.946], [10.1, 4.124, 10.707], [6.371, 1.012, 7.489], [3.22, 1.817, 9.016], [0.568, 9.525, 5.706], [7.332, 6.344, 13.238], [5.05, 4.338, 9.181], [2.539, 6.378, 12.992], [9.56, 9.828, 8.12], [4.155, 0.605, 9.575], [1.297, 8.131, 5.209], [8.374, 6.434, 9.851], [4.373, 2.971, 8.562], [8.597, 4.931, 5.509], [10.358, 6.949, 11.161], [8.008, 2.487, 9.455], [4.502, 4.128, 12.388], [0.085, 3.268, 6.121], [8.495, 4.313, 14.206], [6.718, 10.386, 9.976], [8.351, 9.051, 7.365], [9.152, 0.88, 7.95], [5.559, 10.349, 6.742], [5.253, 8.028, 13.109], [3.925, 5.602, 12.704], [2.138, 6.81, 7.384], [9.363, 10.143, 12.989], [9.57, 9.132, 9.622], [7.796, 4.115, 11.644], [3.425, 3.014, 12.86], [9.245, 4.48, 8.093], [2.243, 1.184, 7.775], [7.773, 6.522, 7.46], [0.553, 5.45, 10.954], [4.14, 8.777, 12.21], [9.147, 3.828, 6.584], [1.614, 5.299, 5.326], [6.322, 7.361, 14.122], [8.038, 7.598, 5.123], [1.598, 0.23, 5.373], [6.657, 4.666, 8.72], [1.607, 3.85, 6.131], [4.051, 5.562, 8.642], [10.165, 6.702, 6.489], [6.602, 9.758, 5.602], [8.76, 3.136, 10.777], [1.216, 6.734, 6.049], [0.803, 1.622, 13.019], [3.865, 10.311, 12.883], [5.256, 9.912, 9.546], [2.69, 1.112, 6.206], [7.353, 4.687, 13.106], [2.767, 7.876, 12.307], [9.108, 7.722, 10.464], [4.628, 8.874, 10.675], [9.756, 1.202, 13.098], [8.066, 5.465, 8.64], [4.961, 4.149, 10.808], [9.045, 1.745, 11.648], [8.619, 6.443, 6.087], [5.19, 9.317, 7.974], [2.451, 5.576, 8.397], [8.099, 9.102, 5.753], [5.574, 3.919, 21.06], [4.104, 7.42, 22.447], [2.809, 2.173, 22.822], [4.242, 9.155, 19.047], [5.251, 9.169, 22.872], [7.003, 5.463, 18.868], [1.744, 3.974, 17.352], [8.104, 3.921, 20.87], [4.263, 5.676, 18.881], [6.691, 5.669, 21.35], [1.44, 2.172, 21.347], [1.812, 2.149, 19.203], [9.85, 0.308, 17.152], [7.159, 0.154, 17.068], [1.441, 9.171, 21.345], [0.485, 5.737, 17.586], [0.002, 2.169, 22.874], [3.23, 0.487, 18.821], [4.419, 7.454, 17.237], [2.81, 9.174, 22.82], [2.808, 5.675, 22.821], [4.104, 0.419, 22.45], [8.403, 3.895, 18.612], [9.826, 7.455, 17.228], [3.229, 3.926, 18.74], [6.954, 9.235, 19.212], [9.56, 5.632, 19.042], [5.653, 6.425, 15.258], [5.643, 9.163, 17.535], [2.854, 7.421, 20.862], [1.694, 9.086, 19.27], [5.249, 5.669, 22.872], [4.943, 3.937, 17.071], [8.059, 5.672, 22.826], [7.016, 2.168, 19.034], [5.796, 2.087, 17.242], [0.324, 3.922, 21.06], [9.48, 9.17, 19.068], [0.325, 7.422, 21.059], [0.003, 9.171, 22.872], [9.355, 7.421, 22.452], [0.243, 2.706, 15.558], [1.824, 0.289, 17.377], [5.657, 5.855, 17.27], [1.382, 5.381, 12.343], [0.461, 9.154, 17.688], [4.103, 3.919, 22.45], [8.104, 0.421, 20.868], [2.212, 6.565, 14.537], [8.061, 2.173, 22.827], [8.106, 7.42, 20.868], [0.686, 1.989, 17.445], [1.719, 5.77, 19.217], [6.692, 2.171, 21.352], [4.326, 2.26, 18.89], [9.506, 4.467, 16.866], [5.881, 4.05, 13.298], [2.854, 0.421, 20.864], [5.576, 0.421, 21.06], [9.357, 0.42, 22.451], [0.326, 0.421, 21.056], [1.44, 5.673, 21.346], [3.097, 7.425, 18.819], [5.251, 2.17, 22.877], [6.692, 9.171, 21.35], [8.381, 0.412, 18.677], [5.578, 7.42, 21.059], [9.354, 3.92, 22.454], [8.06, 9.173, 22.825], [8.377, 7.409, 18.735], [2.852, 3.921, 20.866], [0.002, 5.671, 22.875], [8.158, 8.392, 11.53], [4.656, 0.447, 17.376], [2.915, 1.341, 15.133], [7.467, 0.161, 15.063], [5.751, 1.196, 15.06], [7.333, 8.605, 14.559], [1.891, 2.694, 14.287], [4.227, 0.341, 14.708], [9.62, 2.245, 18.738], [7.66, 2.963, 16.666], [6.979, 7.515, 17.324], [9.007, 3.217, 15.464], [8.779, 8.323, 13.303], [8.239, 10.315, 11.078], [1.826, 7.505, 17.178], [2.602, 1.476, 11.922], [4.422, 9.264, 15.485], [3.306, 7.649, 15.624]]}, "structure_after_r2SCAN": {"cell_angstrom": [10.5, 10.5, 28.0], "elements": "O O O O O O O O O Si O O Si Si O Si Si Si O O O O O O O Si O O O O O Si O O O O O O O O O O Si Si Si O Si O O O Si O O O Si Si O O Si Si Si O Si O Si Si O O Si O Si Si O Hf O O O O O O O Hf Hf O O O Hf Hf O Hf O O O Hf Hf O Hf O O O Hf O O O O O O Hf O O O O Hf O O Hf O Hf Hf O O O O Hf O Hf O O O O O Hf O Hf Hf O Hf Hf O Hf O Hf O O O O O Mg O O Mg Ge O O O Ge Mg Mg O Mg O Mg", "tags": "100100010010101110101101110110001101111000110010000000101110111110110000222121121221112121122211111112121211212221111122122112111222221221222122111111111111111111", "positions_angstrom": [[2.305, 2.349, 10.162], [7.977, 2.748, 6.75], [0.426, 9.484, 7.332], [8.975, 1.688, 14.188], [2.584, 2.646, 5.623], [4.185, 0.449, 6.084], [9.515, 9.741, 5.146], [1.564, 5.718, 9.728], [2.039, 4.202, 7.649], [7.746, 1.691, 7.946], [10.158, 4.088, 10.667], [6.371, 1.012, 7.489], [3.216, 1.871, 8.972], [0.568, 9.525, 5.706], [7.462, 6.286, 13.042], [5.065, 4.321, 9.124], [2.62, 6.235, 12.957], [9.56, 9.828, 8.12], [4.089, 0.627, 9.632], [1.297, 8.131, 5.209], [8.42, 6.409, 9.848], [4.394, 2.962, 8.468], [8.597, 4.931, 5.509], [10.338, 6.926, 11.232], [8.005, 2.458, 9.437], [4.62, 4.039, 12.29], [0.085, 3.268, 6.121], [8.627, 4.335, 14.097], [6.626, 10.373, 10.034], [8.351, 9.051, 7.365], [9.152, 0.88, 7.95], [5.559, 10.349, 6.742], [5.37, 7.952, 12.9], [3.981, 5.502, 12.519], [2.138, 6.81, 7.384], [9.392, 10.083, 12.997], [9.598, 9.105, 9.605], [7.863, 3.995, 11.576], [3.585, 2.882, 12.721], [9.245, 4.48, 8.093], [2.243, 1.184, 7.775], [7.773, 6.522, 7.46], [0.566, 5.43, 10.949], [4.158, 8.702, 12.147], [9.147, 3.828, 6.584], [1.614, 5.299, 5.326], [6.448, 7.301, 13.908], [8.038, 7.598, 5.123], [1.598, 0.23, 5.373], [6.657, 4.666, 8.72], [1.607, 3.85, 6.131], [4.051, 5.562, 8.642], [10.165, 6.702, 6.489], [6.602, 9.758, 5.602], [8.849, 3.061, 10.714], [1.216, 6.734, 6.049], [1.01, 1.41, 12.845], [3.941, 10.243, 12.791], [5.186, 9.904, 9.544], [2.69, 1.112, 6.206], [7.458, 4.628, 13.01], [2.808, 7.786, 12.38], [9.127, 7.711, 10.446], [4.498, 8.814, 10.574], [9.943, 1.111, 12.959], [8.066, 5.465, 8.64], [5.061, 4.042, 10.724], [9.203, 1.641, 11.516], [8.619, 6.443, 6.087], [5.19, 9.317, 7.974], [2.451, 5.576, 8.397], [8.099, 9.102, 5.753], [6.032, 3.74, 20.77], [4.562, 7.241, 22.158], [3.267, 1.994, 22.533], [4.688, 9.001, 18.804], [5.709, 8.99, 22.583], [7.422, 5.305, 18.638], [2.132, 3.81, 17.034], [8.562, 3.742, 20.58], [4.69, 5.507, 18.628], [7.149, 5.49, 21.061], [1.898, 1.994, 21.058], [2.238, 1.983, 18.889], [10.289, 0.13, 16.839], [7.576, 0.037, 16.763], [1.899, 8.992, 21.055], [0.93, 5.584, 17.268], [0.46, 1.99, 22.584], [3.657, 0.31, 18.546], [4.86, 7.314, 17.038], [3.268, 8.995, 22.53], [3.266, 5.496, 22.532], [4.562, 0.24, 22.16], [8.84, 3.754, 18.356], [10.241, 7.299, 16.917], [3.624, 3.766, 18.429], [7.402, 9.068, 18.903], [10.015, 5.484, 18.762], [5.75, 6.35, 15.013], [6.077, 9.004, 17.281], [3.312, 7.242, 20.573], [2.129, 8.908, 19.0], [5.707, 5.49, 22.583], [5.274, 3.792, 16.805], [8.517, 5.493, 22.537], [7.45, 1.978, 18.788], [6.172, 1.955, 17.013], [0.782, 3.743, 20.771], [9.911, 9.008, 18.77], [0.783, 7.243, 20.77], [0.461, 8.992, 22.583], [9.813, 7.242, 22.163], [0.522, 2.619, 15.305], [2.256, 0.067, 17.121], [6.044, 5.682, 17.056], [1.394, 5.322, 12.333], [0.89, 8.977, 17.412], [4.561, 3.74, 22.161], [8.562, 0.242, 20.578], [2.422, 6.281, 14.532], [8.519, 1.994, 22.538], [8.564, 7.241, 20.579], [1.144, 1.788, 17.092], [2.163, 5.573, 18.922], [7.15, 1.992, 21.063], [4.745, 2.106, 18.624], [9.841, 4.429, 16.574], [5.976, 4.02, 13.23], [3.312, 0.242, 20.574], [6.034, 0.242, 20.771], [9.815, 0.241, 22.162], [0.784, 0.242, 20.767], [1.898, 5.494, 21.057], [3.519, 7.274, 18.557], [5.709, 1.991, 22.588], [7.15, 8.992, 21.06], [8.82, 0.266, 18.357], [6.036, 7.241, 20.77], [9.812, 3.741, 22.164], [8.518, 8.994, 22.536], [8.82, 7.232, 18.429], [3.31, 3.742, 20.576], [0.46, 5.492, 22.585], [8.157, 8.392, 11.486], [5.09, 0.278, 17.136], [3.172, 1.354, 15.081], [7.738, 0.072, 14.741], [5.992, 1.065, 14.812], [7.452, 8.508, 14.402], [2.116, 2.578, 14.065], [4.413, 0.257, 14.603], [10.056, 2.103, 18.363], [7.986, 2.914, 16.482], [7.399, 7.304, 17.033], [9.3, 3.2, 15.258], [8.938, 8.165, 13.192], [8.19, 10.298, 11.07], [2.251, 7.332, 16.942], [2.822, 1.343, 11.701], [4.598, 9.148, 15.288], [3.752, 7.379, 15.391]]}, "run_times": ["melt and quench of 2 cells with the learned potential PET-MAD, 64 runs (162 atoms): 1,965 to 5,062 s each on 4 vCPUs (AMD EPYC, Intel Xeon).", "r²SCAN relaxation, 128 runs (162 atoms): 95 to 1,274 s each on 16 vCPUs (AMD EPYC, Intel Xeon).", "HSE06 single point, 3 runs (162 atoms): 422 to 584 s each on 16 vCPUs (AMD EPYC)."]}